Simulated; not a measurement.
{"material": "A free film of monoclinic (P2₁/c) HfO2 with (111) faces, 5 layers of cations thick, at its crystal's own lattice, with 2 × (H2O taken up) on each face of the cell", "series": ["A free film of monoclinic (P2₁/c) HfO2 with (111) faces, 5 layers of cations thick, at its crystal's own lattice, with both faces ended alike. What changes is the ending.", "A free film of HfO2 with faces that come from the fluorite cube's {111}, 5 layers of cations thick, at its crystal's own lattice, with 2 × (H2O taken up) on each face of the cell. What changes is the phase and its face.", "A free film of monoclinic (P2₁/c) HfO2 with (111) faces, 5 layers of cations thick, at its crystal's own lattice, with n × (H2O taken up) on each face of the cell. What changes is the number n.", "A free film of a compound in the phase monoclinic (P2₁/c) with (111) faces, 5 layers of cations thick, at its crystal's own lattice, with 2 × (H2O taken up) on each face of the cell. What changes is the compound."], "method": "Plane-wave PAW DFT in VASP 6.6.1, with static nuclei and a 600 eV cutoff, on a neutral periodic film of Hf20O44H8 with 14 Å of vacuum and a dipole correction. It was cut from the crystal's r²SCAN+rVV10 structure (indexed on a cell of 5.087, 5.183 and 5.249 Å at 90.0°, 99.3° and 90.0°), with a face of 7.262 × 7.377 Å at 114.9°. Energies are on a 1×2 k-mesh that is shifted off Γ. Levels are on a 2×2 one with Γ, which can miss a band's edge, and so are HSE06's energies, as differences from r²SCAN+rVV10's. One-shot HSE06 is HSE06's energy and levels on r²SCAN+rVV10's orbitals, without self-consistency. There is no vibrational energy, substrate or electrode. The learned potential PET-MAD, with an electrostatic term of ours, relaxed 543 arrangements of a face on 1 cut of the crystal, with the inside held, and then 48 whole films. With its steps, r²SCAN+rVV10 relaxed 3 structures, and this is the lowest that keeps the phase. The others ended +0.06 and +0.11 eV from it. No larger cell was searched, and no other phase unless the film fell into it. Every atom was free, with no symmetry. The other functionals' values are single points on that structure and on its crystal's. By our own marks, a film keeps its phase if at most a twentieth of its middle layers' bonds break, as few are new, and as vectors they lie within 0.42 Å of the crystal's on average. A bond that moves by over 1.2 Å counts as broken.", "known_errors": ["r²SCAN+rVV10's adsorption energies of water, with no vibrations, against 10 heats measured on oxides' powders: 39% off on average (our mark is 25%), and 10 are too large in size; the changes between them are 59% off (mark 50%), and 26 of 33 go the right way. This missed our marks.", "r²SCAN+rVV10's adsorption energies of water and ammonia, with no vibrations, against 6 from thermal desorption off single faces of TiO2 and MgO: 24% off on average (our mark is 25%), and 5 are too large in size; the changes between them are 40% off (mark 50%), and 6 of 6 go the right way. This met our marks.", "r²SCAN+rVV10's surface energies with water, against 7 measured on powders: 62% off on average (our mark is 25%), and 0 are too large in size; the changes between them are 92% off (mark 50%), and 13 of 17 go the right way. This missed our marks.", "The crystals' ionisation energies in HSE06, one-shot or self-consistent, against 9 from photoemission on oxides and GaN: 7% off on average (our mark is 10%), and 3 are too large in size; the changes between them are 71% off (mark 50%), and 24 of 27 go the right way. This missed our marks.", "A search with twice the effort, from another seed, found a lower form, by over 0.02 J/m², in 3 of 34 films with an ending or moved ions that keep their phase. The largest gain was 0.09 J/m², or 8% of their mean surface energy.", "The records give the forms so found, but a film with no such start may have missed as much.", "With hydrogen on the faces, the levels depend on which of several nearly tied arrangements is lowest. In 33 of our first 94 watered films with several forms, those within 0.1 eV of each other differed by over 0.5 eV in the vacuum's step, and by up to 1.9 eV, or 30% of an ionisation energy.", "In PBEsol, Quantum ESPRESSO's energies for each area differ from VASP's by 1.1% on average, in 82 of our bare films.", "On average over the 348 of our bare HfO2 films that had both, one-shot HSE06 differs from self-consistent HSE06 by 0.3% in the energy for each area, +0.05 eV (+0.6%) in the ionisation energy and +0.13 eV (+2.5%) in the gap.", "Another code, our DFT code, with its own PAW files, puts the polar, antipolar and tetragonal crystals' r²SCAN+rVV10 energies over the monoclinic's within 2.1 meV per cation of VASP's, and within 3.5%."], "thickness_at_the_crystal's_density_nm": 1.41, "r²SCAN+rVV10_phase": "Of the 56 bonds that its middle has as cut, it has broken 0, and it has made 0 new. As vectors they lie 0.04 Å from the crystal's. The coordination there is 6.8. So it keeps its phase.", "energies": {"about": "The film's energy over that of its crystal and the gases, for the area of its two faces, so it's their mean. The cell takes up 4 H2O, as free molecules at 0 K.", "surface_energy_J_per_m2": {"r²SCAN+rVV10": 0.517, "r²SCAN": 0.376, "PBEsol": 0.296, "LDA": 0.252, "one-shot HSE06": 0.372, "spread_as_percent_of_the_main_value": 51}, "the_compound's_usual_phase": "monoclinic (P2₁/c)", "the_film's_energy_over_that_phase's_crystal_and_the_gases_meV_per_cation": {"r²SCAN+rVV10": 156.8, "r²SCAN": 114.2, "PBEsol": 89.9, "LDA": 76.4, "one-shot HSE06": 112.9}, "coverage": "4.12 × (H2O taken up) per nm²", "energy_of_the_change_from_the_bare_film_eV": {"for": "each (H2O taken up)", "r²SCAN+rVV10": -1.839, "r²SCAN": -1.684, "PBEsol": -1.675, "LDA": -2.111, "one-shot HSE06": -1.484, "methods_agree_on_the_sign": "yes"}}, "r²SCAN+rVV10_stress": {"about": "The film's stress beyond its crystal's, as the mean of its two faces. It's positive where a face would shrink, and x is along the cell's first axis.", "surface_stress_N_per_m": {"xx": 4.26, "yy": 0.7, "xy": -0.83}}, "levels_eV": {"the_top's_vacuum_over_the_bottom's": {"r²SCAN+rVV10": 0.0, "r²SCAN": 0.0, "PBEsol": 0.0, "LDA": 0.0}, "about_the_edges": "Against the vacuum beside each face. The film's own edges are its last filled and first empty levels, wherever in the film they lie. The crystal's edges are those of the bulk, placed by the mean potential at the middle layers' cations, so they leave out surface states and confinement.", "the_film's_own_edges": {"r²SCAN+rVV10": {"top": {"ionisation_energy": 6.83, "electron_affinity": 2.13}, "bottom": {"ionisation_energy": 6.83, "electron_affinity": 2.13}, "gap": 4.7}, "one-shot HSE06": {"top": {"ionisation_energy": 7.57, "electron_affinity": 1.67}, "bottom": {"ionisation_energy": 7.57, "electron_affinity": 1.67}, "gap": 5.9}}, "the_crystal's_edges": {"r²SCAN+rVV10": {"top": {"ionisation_energy": 6.87, "electron_affinity": 2.31}, "bottom": {"ionisation_energy": 6.87, "electron_affinity": 2.31}, "gap": 4.56}, "one-shot HSE06": {"top": {"ionisation_energy": 7.6, "electron_affinity": 1.85}, "bottom": {"ionisation_energy": 7.6, "electron_affinity": 1.85}, "gap": 5.75}}, "change_in_the_crystal's_ionisation_energy_from_the_bare_film_as_the_faces'_mean": {"r²SCAN+rVV10": -0.49, "one-shot HSE06": -0.5, "methods_agree_on_the_sign": "yes"}}, "r²SCAN+rVV10_structure": {"about": "Coordinations are Hoppe's effective ones, with their weighted bond lengths. An anion's charge is Bader's, with its hydrogens'. A face's anions are those down to 1.2 Å under its outer layer of cations.", "space_group_within_0.05_A": "P-1", "its_cut_leaves_two_like_faces": true, "the_crystal": {"coordination": 6.8, "bond_A": 2.125, "bader_charge_e": 2.65, "anions": ["4 O on 3 cations at 2.08 Å, -1.30 e", "4 O on 4 cations at 2.19 Å, -1.35 e"]}, "layers_of_cations_from_the_top": {"coordination": [6.3, 6.6, 6.8, 6.6, 6.3], "bond_A": [2.122, 2.121, 2.124, 2.121, 2.122], "bader_charge_e": [2.65, 2.65, 2.65, 2.65, 2.65]}, "spacings_between_them_A": [2.821, 2.816, 2.816, 2.821], "their_changes_from_the_crystal's_percent": [0.4, 0.2, 0.2, 0.4], "each_face's_anions_and_any_foreign_ones_inside": {"top": ["1 O on 2 cations at 2.06 Å, -1.31 e", "4 O on 3 cations at 2.12 Å, -1.32 e", "2 O on 4 cations at 2.19 Å, -1.35 e", "1 OH on 1 cation at 2.08 Å, -0.68 e", "1 OH on 2 cations at 2.12 Å, -0.66 e", "1 OH2 on 1 cation at 2.19 Å, +0.00 e"], "bottom": ["1 O on 2 cations at 2.06 Å, -1.31 e", "4 O on 3 cations at 2.12 Å, -1.32 e", "2 O on 4 cations at 2.19 Å, -1.35 e", "1 OH on 1 cation at 2.08 Å, -0.68 e", "1 OH on 2 cations at 2.12 Å, -0.66 e", "1 OH2 on 1 cation at 2.19 Å, +0.01 e"]}, "cell_A": [[7.262, 0.0, 0.0], [-3.105, 6.691, 0.0], [0.0, 0.0, 30.3]], "fractional_positions": {"H": "0.7749 0.4420 0.7685; 0.5398 0.5999 0.7507; 0.4728 0.3041 0.7387; 0.4763 0.7766 0.7341; 0.0868 0.3794 0.2659; 0.0901 0.8518 0.2613; 0.0233 0.5561 0.2492; 0.7882 0.7140 0.2315", "O": "0.7063 0.4781 0.7453; 0.4238 0.6290 0.7421; 0.3351 0.2393 0.7254; 0.9873 0.3435 0.7137; 0.5340 0.9825 0.7116; 0.9558 0.8585 0.7038; 0.1820 0.6799 0.6717; 0.5756 0.5256 0.6646; 0.1323 0.1690 0.6540; 0.7680 0.2732 0.6471; 0.7041 0.9118 0.6307; 0.3510 0.0085 0.6230; 0.9018 0.6601 0.6175; 0.2969 0.5029 0.6112; 0.5373 0.3359 0.5758; 0.9395 0.1795 0.5693; 0.4852 0.8248 0.5626; 0.1443 0.9324 0.5534; 0.0530 0.5629 0.5392; 0.7155 0.6711 0.5314; 0.2635 0.3255 0.5229; 0.6613 0.1611 0.5170; 0.9019 0.9948 0.4830; 0.2997 0.8305 0.4771; 0.8476 0.4848 0.4686; 0.5102 0.5931 0.4608; 0.4190 0.2236 0.4467; 0.0779 0.3311 0.4375; 0.6237 0.9762 0.4308; 0.0259 0.8201 0.4243; 0.2662 0.6529 0.3888; 0.6613 0.4959 0.3825; 0.2121 0.1475 0.3770; 0.8589 0.2440 0.3693; 0.7952 0.8827 0.3529; 0.4307 0.9869 0.3460; 0.9875 0.6302 0.3354; 0.3811 0.4761 0.3283; 0.6072 0.2974 0.2962; 0.0291 0.1735 0.2884; 0.5757 0.8124 0.2863; 0.2279 0.9166 0.2747; 0.1394 0.5270 0.2579; 0.8567 0.6778 0.2547", "Hf": "0.2634 0.9863 0.6878; 0.8180 0.0627 0.6877; 0.8554 0.5368 0.6847; 0.2771 0.4504 0.6840; 0.6233 0.6453 0.5999; 0.1827 0.7157 0.5951; 0.6540 0.1202 0.5902; 0.2156 0.1922 0.5868; 0.9842 0.3062 0.5043; 0.5502 0.3800 0.5027; 0.0130 0.7760 0.4973; 0.5790 0.8497 0.4957; 0.3476 0.9637 0.4133; 0.9092 0.0356 0.4098; 0.3804 0.4402 0.4050; 0.9397 0.5106 0.4002; 0.2859 0.7055 0.3160; 0.7077 0.6190 0.3153; 0.7451 0.0932 0.3124; 0.2996 0.1696 0.3122"}}, "run_times": ["a crystal's r²SCAN+rVV10 relaxation in VASP, with steps from PET-MAD (12 atoms): 473 s on 16 vCPUs (AMD EPYC).", "a search of the faces with the learned potential PET-MAD, 5 runs (60 to 72 atoms): 140 to 436 s each on 16 vCPUs (AMD EPYC, Intel Xeon).", "a film's r²SCAN+rVV10 relaxation in VASP, with steps from PET-MAD, 4 runs (60 to 72 atoms): 716 to 1,004 s each on 16 vCPUs (AMD EPYC, Intel Xeon).", "relaxations with the learned potential PET-MAD, 2 runs (60 to 72 atoms): 50 to 54 s each on 8 vCPUs (AMD EPYC).", "a film's single points in VASP, in r²SCAN+rVV10, r²SCAN, PBEsol and the LDA, with Bader's charges by critic2, 2 runs (60 to 72 atoms): 888 to 953 s each on 16 vCPUs (AMD EPYC, Intel Xeon).", "a film's one-shot HSE06 single point in VASP, after one in r²SCAN+rVV10 (72 atoms): 1,658 s on 32 vCPUs (AMD EPYC).", "a crystal's single points in VASP, in r²SCAN+rVV10, r²SCAN, PBEsol and the LDA, with Bader's charges by critic2 (12 atoms): 330 s on 8 vCPUs (AMD EPYC).", "a crystal's one-shot HSE06 single point in VASP, after one in r²SCAN+rVV10, 2 runs (12 atoms): 135 to 345 s each on 8 vCPUs (AMD EPYC).", "a crystal's single points in VASP, in r²SCAN+rVV10, r²SCAN, PBEsol and the LDA, with Bader's charges by critic2 (12 atoms): 176 s on 16 vCPUs (AMD EPYC).", "a film's one-shot HSE06 single point in VASP, after one in r²SCAN+rVV10 (60 atoms): 1,817 s on 16 vCPUs (AMD EPYC).", "a molecule's r²SCAN+rVV10 relaxation in VASP, and its single points in the other functionals (3 atoms): 457 s on 16 vCPUs (AMD EPYC)."]}